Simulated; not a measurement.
{"fragment": "O3", "formula": "O3", "covered_by": "(EtCp)*, 3 in the cell, or 1.9 a nm²", "abbreviations": {"EtCp": "ethylcyclopentadienyl, C7H9"}, "face": "Ir(111)", "about": "Part of a network of reactions for the thermal atomic layer deposition of Ir on itself. The slab was cut from the crystal at rev-vdW-DF2's lattice (a = 3.859 Å), and is 11.1 Å thick, with its lowest 67% of atoms held. In rev-vdW-DF2's tests of this slab with Cl, CO and an adatom, a finer k-mesh than the energies' moved an energy of adsorption by up to 0.02 eV (1.0%), a wider cell (where the site was the same) by 0.05 eV (2.3%), and more held layers by 0.06 eV (2.9%), where the percentages are of those energies' mean size.", "method": "Plane-wave PAW DFT in our DFT code. rev-vdW-DF2 made the structures and vibrations, from starts that learned potentials proposed, and r²SCAN+rVV10, optB88-vdW and RPBE are single points on those structures. optB88-vdW is close kin to rev-vdW-DF2, so their agreement shows little. RPBE has no dispersion, so it binds large fragments too weakly, to the slab and to each other. A star marks what is adsorbed. Energies are electronic, with no zero-point energy unless they say so. PET-MAD ran with D3 dispersion. The slab is Ir150, with its lowest 100 atoms held, in a cell of 1.61 nm² by 30 Å, with a dipole correction. Its k-mesh is 2×2 shifted for structures and 3×3 shifted for energies, which are extrapolated from a Gaussian smearing of 0.2 eV. Each energy had a search for lower electronic states. rev-vdW-DF2's also tested for a magnet, and the other methods have spin only where it found one. In a bond or a structure the slab's atoms are marked (s) and the layer's (l), and z is from the slab's highest atom under the layer alone. Atoms count as bonded within 1.22 times the sum of their covalent radii plus 0.1 Å, and hollows of different stacking aren't told apart. Wavenumbers are with the slab held still, so by the reduced mass the stretch of a bond to one of its atoms is too low, by up to about half where that atom is much the lighter. The layer is held still too, so the stretch of a heavy atom's bond to one of its light atoms can be several times too low. The layer's copies are spectators, and whatever the equation names is added to them. Every structure has that same count, which stay whole on the slab but are arranged anew, and its energy is taken against the layer alone, as its own search arranged it, which needn't be the lowest way. What is added can squeeze the spectators into the rest of a small cell, which can cost more than on a wide face at this coverage. Only a metal atom that is added, bare or in a complex, may bond to spectators, and not if one of its ligands is their like. Any other bond to one counts as another species, and so as another step. Whether such a layer would form, or last at a process's temperature, isn't tested here.", "the_layer_alone_in_rev-vdW-DF2": {"copies_by_their_bonds": {"C to 1 Ir (×5)": 3}}, "known_errors": ["Against 9 binding energies of H, O and small molecules on Ru, Rh and Ir, derived from measurements, the mean absolute error was 0.33 eV (29% of the mean size) in rev-vdW-DF2, 0.49 (43%) in r²SCAN+rVV10, 0.33 (29%) in optB88-vdW and 0.29 (25%) in RPBE. In rev-vdW-DF2, all of them were too strong. RPBE's error is mostly that of NH₃ and two alkanes, which it binds too weakly or not at all. In rev-vdW-DF2, 7 differences between them of over 0.2 eV (0.61 on average) were 25% off, and 100% had the right sign. So rev-vdW-DF2 missed our pass mark (0.2 eV and 25%, with differences under 50% off and 85% right in sign). Trends between faces are barely tested. No measured case had a halogen, a precursor or a large ligand, or was on Mo or a compound.", "That check is of clean faces. Among spectators only two values were checked, water's binding among O on Ru and CO's barrier to burning among O on Rh (with 0.44 of a layer, against the measured 0.5), and the mean absolute error was 0.18 eV (20% of the mean size) in rev-vdW-DF2, 0.33 (37%) in r²SCAN+rVV10, 0.18 (21%) in optB88-vdW and 0.27 (30%) in RPBE. These are too few for a pass.", "A lower arrangement may exist. A fragment that is no step's reactant has seldom had such a start.", "Of 161 random states and tops on covered faces, a search twice as long from another seed found one lower by over 0.1 eV for 29 (18%), by 1.12 eV at most, and only a higher one for 25. It found one for 1 of the 2 that had none.", "In 14 random cases with no spin in the narrower cells, VASP's r²SCAN+rVV10 gave the saddles' heights over their two ends within 0.008 eV of this program's on average (1.0% of their mean size), and 0.04 eV at worst."], "search": "The learned potential PET-MAD relaxed 56 starts, and then 32 changes to the lowest. The starts brought the free molecule down onto the layer or into a hole in it, or took its poses from the clean face, so a lower form may lie behind a barrier. Some were set aside, as it broke up (30 starts). Another learned potential relaxed the lowest again. DFT relaxed 5 of the proposed structures.", "reaction": "O3(g) → O3*", "its_energy_eV": {"covered": {"rev-vdW-DF2": -0.82, "r²SCAN+rVV10": -0.9, "optB88-vdW": -0.94, "RPBE": -0.43, "range": "0.51 eV, 66% of their mean size (0.12 eV without RPBE)", "signs": "agree"}, "clean": {"rev-vdW-DF2": -2.67, "r²SCAN+rVV10": -3.07, "optB88-vdW": -2.73, "RPBE": -1.75}}, "entrance": "PET-MAD pressed the molecule through the layer onto the slab and lifted it off in several ways, and DFT relaxed only the highest point of the lowest one or two, with the height of its centre held and springs that keep its bonds from stretching far, which can raise it. A point whose layer then moved by over 0.8 Å is passed over, so the easiest way in may be lower. It lay 5.9 Å from the slab, and at -0.57 eV against the free molecule in rev-vdW-DF2. So no clear barrier over the gas was seen, but the potential may hide one further in. The layer moved by up to 0.3 Å in that relaxation, so a point further in may lie higher.", "in_rev-vdW-DF2": {"bonded": "it lies clear of the slab", "bonded_on_the_clean_face": "O to 2 Ir; O to 1 Ir", "bonds_to_the_slab_Å": "none, and the nearest contact is 5.06 Å", "own_bonds_Å": {"O1–O2": 1.31, "O2–O3": 1.32}, "bader_charge_e": -0.47, "bader_charges_e": {"O1": -0.29, "O2": 0.12, "O3": -0.3}, "work_function_eV": {"the_layer_alone": 3.85, "with_it": 4.81}, "moment_of_the_cell_μB": 0.5, "wavenumbers_cm-1": "29 41 57 71 90 108 647 925 1038", "to_the_nearest_spectators_Å": ["O3–H(l) 2.43", "O3–H(l) 2.63", "O3–C(l) 3.38"], "structure_Å": "O1 0.00 0.00 4.81; O2 -1.19 -0.33 5.26; O3 -1.63 -1.52 4.91; H(l) -1.38 -1.20 2.52; H(l) -2.16 -4.10 4.82; C(l) -4.35 -0.59 3.12"}, "notes": ["Some of the clean face's values are from a cell of another width.", "O3* is bound differently on the clean face (O to 2 Ir; O to 1 Ir), so the two faces' values are of unlike states."], "doubts": ["Some of these results are doubtful; see the notes after them."], "notes_on_the_results": {"doubts": ["O3* has no bond to the surface, but a Bader charge of -0.47 e in rev-vdW-DF2. The energy of such a transfer of charge depends on the cell's area, and these functionals tend to overstate it.", "In rev-vdW-DF2 4 of 5 starts of O3* didn't stay as they were. The lowest of those became O2* + O*, 4.02 eV below the given state, which may be short-lived.", "On PET-MAD 30 of 56 starts of O3* broke up, so it may split where it reaches the slab, as most of those starts put it in a ready hole in the layer. Its state is only the lowest that stayed whole.", "In rev-vdW-DF2 1 of 2 starts of O3* on the clean face didn't stay as they were. The lowest of those became O2* + O*, 2.06 eV below the given state, which may be short-lived.", "On PET-MAD 43 of 48 starts of O3* on the clean face broke up, so it may split as it lands. Its state is only the lowest that stayed whole."]}, "run_times": ["a search for a fragment's layers with the learned potential PET-MAD (262 atoms): 4,219 s on 16 vCPUs (AMD EPYC).", "anneals by molecular dynamics, and relaxations with a learned potential, and not DFT (198 atoms): 129 s on one shared H100.", "relaxations with a learned potential, and not DFT, 2 runs (198 to 201 atoms): 2 s each on one shared H100.", "rev-vdW-DF2 relaxation of a slab in our DFT code, 9 runs (198 to 201 atoms): 288 to 1,332 s each on 16 vCPUs (AMD EPYC, Intel Xeon).", "a run of our DFT code that needed more memory, 2 runs (198 atoms): 354 to 375 s each on 16 vCPUs (AMD EPYC).", "rev-vdW-DF2 single point on a slab in our DFT code, with a search for lower electronic states, 4 runs (198 to 201 atoms): 757 to 12,147 s each on 32 vCPUs (AMD EPYC, Intel Xeon).", "a search for a fragment's poses with the learned potential PET-MAD (153 atoms): 1,527 s on 16 vCPUs (Intel Xeon).", "a search for a fragment's poses among spectators with the learned potential PET-MAD (201 atoms): 1,759 s on 16 vCPUs (AMD EPYC).", "r²SCAN+rVV10 single point on a slab in our DFT code, with a search for lower electronic states, 2 runs (198 atoms): 700 to 1,107 s each on 16 vCPUs (AMD EPYC).", "optB88-vdW single point on a slab in our DFT code, with a search for lower electronic states, 2 runs (198 atoms): 253 to 340 s each on 16 vCPUs (AMD EPYC).", "RPBE single point on a slab in our DFT code, with a search for lower electronic states, 2 runs (198 atoms): 193 to 311 s each on 16 vCPUs (AMD EPYC).", "rev-vdW-DF2 single point on a slab in our DFT code, with a search for lower electronic states, 2 runs (198 atoms): 130 to 262 s each on 16 vCPUs (AMD EPYC, Intel Xeon).", "rev-vdW-DF2 relaxation with a molecule's height held in our DFT code, with the learned potential PET-MAD choosing the steps, 2 runs (201 atoms): 532 to 544 s each on 16 vCPUs (AMD EPYC).", "r²SCAN+rVV10 single point on a slab in our DFT code, with a search for lower electronic states, 2 runs (201 atoms): 949 to 1,403 s each on 32 vCPUs (AMD EPYC).", "optB88-vdW single point on a slab in our DFT code, with a search for lower electronic states, 2 runs (201 atoms): 905 to 1,121 s each on 32 vCPUs (AMD EPYC, Intel Xeon).", "RPBE single point on a slab in our DFT code, with a search for lower electronic states, 2 runs (201 atoms): 591 to 605 s each on 32 vCPUs (AMD EPYC, Intel Xeon).", "rev-vdW-DF2 force constants of an adsorbate by finite differences in our DFT code (201 atoms): 1,323 s on 16 vCPUs (AMD EPYC)."]}